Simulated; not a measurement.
{"formula": "Na2LiScCl6", "space_group": "R3", "property": "electric field gradients and quadrupole couplings", "method": {"name": "r²SCAN", "program": "dft", "known_error": "In our tests on 74 crystals, 83 quadrupole couplings of various elements lay typically 10% from the measured ones, and within 25% four times in five, though small ones can be far off."}, "notes": ["The gradients are for atoms at rest. Vzz is the tensor's principal value of largest size. A coupling is the size of eQVzz/h, for the isotope's tabulated quadrupole moment Q (Stone, IAEA, INDC(NDS)-0833, 2021). A site's number counts its element's sites in the structure's order.", "The remaining notes are on the crystal's structure and ground state.", "The gap of a halide in r²SCAN is typically 25 to 35% too narrow, by our tests."], "values": {"sites": {"Na1": {"Vzz_1e21_V_per_m2": 0.32, "asymmetry": 0.0, "isotope": "23Na", "quadrupole_coupling_size_MHz": 0.797, "highest_NQR_line_MHz": 0.398}, "Na2": {"Vzz_1e21_V_per_m2": 0.35, "asymmetry": 0.0, "isotope": "23Na", "quadrupole_coupling_size_MHz": 0.875, "highest_NQR_line_MHz": 0.437}, "Li": {"Vzz_1e21_V_per_m2": 0.013, "asymmetry": 0.0, "isotope": "7Li", "quadrupole_coupling_size_MHz": 0.013, "highest_NQR_line_MHz": 0.007}, "Sc": {"Vzz_1e21_V_per_m2": -0.049, "asymmetry": 0.0, "isotope": "45Sc", "quadrupole_coupling_size_MHz": 0.262, "highest_NQR_line_MHz": 0.056}, "Cl1": {"Vzz_1e21_V_per_m2": 5.65, "asymmetry": 0.37, "Vzz_axis": "towards a neighbouring Sc", "isotope": "35Cl", "quadrupole_coupling_size_MHz": 11.2, "highest_NQR_line_MHz": 5.7}, "Cl2": {"Vzz_1e21_V_per_m2": 5.78, "asymmetry": 0.36, "Vzz_axis": "towards a neighbouring Sc", "isotope": "35Cl", "quadrupole_coupling_size_MHz": 11.4, "highest_NQR_line_MHz": 5.84}}}, "structure": {"cell": {"a": 6.719, "c": 17.669}, "sites": [["Na", "3a", 0, 0, 0], ["Na", "3a", 0, 0, 0.4934], ["Li", "3a", 0, 0, 0.2086], ["Sc", "3a", 0, 0, 0.6975], ["Cl", "9b", 0.0028, 0.387, 0.4412], ["Cl", "9b", 0.0568, 0.7057, 0.2774]], "relaxed_in": "r²SCAN", "starting_structure": "a calculated one from the Alexandria database"}, "ground_state": {"method": "r²SCAN", "program": "dft", "energy_above_hull_meV_per_atom": 11, "magnetic_order": "none"}, "notes_on_the_results": {"notes": ["By Löwdin's projections, Cl1's p orbital along the axis of Vzz holds 1.81 electrons, and the two across it 1.91 each on average; Cl2's p orbital along the axis of Vzz holds 1.81 electrons, and the two across it 1.91 each on average. These counts move charge from anions to cations, so they compare only between sites with like neighbours, and to about 0.03 electron. In our tests an imbalance of under 0.2 electron followed the gradient poorly."]}, "run_times": {"this_property": ["r²SCAN single point with electric field gradients (10 atoms, 6×6×6 k-mesh): 24 s on 4 vCPUs (Intel Xeon).", "r²SCAN single point (10 atoms, 6×6×6 k-mesh): 36 s on 4 vCPUs (Intel Xeon).", "Together these used 4.0 vCPU-minutes."]}}